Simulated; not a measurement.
{"formula": "MnIr2Ga4", "space_group": "R-3m", "property": "Mössbauer parameters", "of": {"nucleus": "193Ir"}, "method": {"name": "r²SCAN", "program": "dft", "known_error": "These runs use the DFT code's usual PAW data, as the ground state did."}, "notes": ["The hyperfine field rests on the calculated magnetic order, leaves out its orbital and dipolar parts, which can be as large, and isn't given as a value. It has hardly been tested at this nucleus, and may be several times off.", "Spin–orbit coupling is left out, which can move the gradients at and beside Ir. In our tests it moved some heavy elements' by next to nothing, and Bi's in Bi₂Se₃ by over half.", "The gradients are those of the magnetic state, whose order, uneven filling of the orbitals or slight distortion can give a site a gradient or an asymmetry that the structure's symmetry forbids.", "The remaining notes are on the crystal's structure and ground state.", "r²SCAN can give a metal moments that are too large, or that the real one lacks, and can choose the wrong order."], "values": {"sites": {"Ir": {"isomer_shift_mm_per_s": 0.23, "quadrupole_splitting_mm_per_s": 0.55, "Vzz_1e21_V_per_m2": 3.54, "asymmetry": 0, "Vzz_axis": "along c (towards a neighbouring Ga)", "contact_hyperfine_field_T": null}}}, "structure": {"cell": {"a": 4.248, "c": 20.349}, "sites": [["Mn", "3a", 0, 0, 0], ["Ir", "6c", 0, 0, 0.2569], ["Ga", "6c", 0, 0, 0.1324], ["Ga", "6c", 0, 0, 0.3881]], "relaxed_in": "r²SCAN", "starting_structure": "a guess, made by putting other elements into another crystal's structure, and relaxing or resizing it with learned potentials"}, "ground_state": {"method": "r²SCAN", "program": "dft", "energy_above_hull_meV_per_atom": 0, "magnetic_order": "ferromagnetic"}, "notes_on_the_results": {"notes": ["The parameters are for atoms at rest. Velocities are for the γ ray of 73 keV. The splitting has the sign of eQVzz, for the ground level's tabulated quadrupole moment Q of +751 mb (Stone, IAEA, INDC(NDS)-0833, 2021).", "At Ir, a coarser mesh of k-points changes the quadrupole splitting by 0.03 mm/s.", "At Ir the calculation gives a contact hyperfine field of −43.4 T, counted as positive along the crystal's net spin moment.", "By Löwdin's projections in the DFT code, Ir's d orbitals hold 8.16 electrons, and dxy + dx²−y² − (dxz + dyz)/2 − dz² is 0.00, with z along the axis of Vzz. These counts move charge from anions to cations, so they compare only between sites with like neighbours, and to about 0.03 electron. A positive imbalance makes Vzz more positive, but uneven p orbitals, which aren't counted, often outweigh it.", "The isomer shift is against Ir metal, from the density at the nucleus by a straight line that is fitted to the measured shifts of 7 sites. So few sites make the known error itself unsure, and five of them are complex ions, which we calculated in salts of our own choice."]}, "run_times": {"this_property": ["r²SCAN single point with electric field gradients (7 atoms, 4,000 k-points, spin-polarised): 97 s on 16 vCPUs (Intel Xeon).", "r²SCAN single point with electric field gradients on a coarser k-mesh as a check (7 atoms, 2,048 k-points, spin-polarised): 52 s on 4 vCPUs (Intel Xeon).", "r²SCAN single point (7 atoms, 864 k-points, spin-polarised): 64 s on 4 vCPUs (AMD EPYC).", "Together these used 34 vCPU-minutes."]}}